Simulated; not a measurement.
{"formula": "C24H22CuN4O8", "space_group": "P-1", "property": "refractive index and optical absorption", "method": {"name": "r²SCAN+rVV10 by independent particles, moved to HSE06's gap, without excitons, local fields, phonons or spin–orbit coupling", "program": "dft", "known_error": "We have no test on magnets, and in our tests on 54 other crystals with direct gaps over 1.2 eV, it missed the refractive index measured below the gap by 3% on average."}, "notes": ["In a magnet one shift for all transitions is crude, and those within an ion's own shell, which colour many such crystals, are missing. Local fields, which are strong in a molecule or a molecular ion, would lower the index most along its bonds, and can halve the birefringence, though they hardly changed a carbonate's.", "The onsets share the error of HSE06's gap. In our tests on nine magnetic oxides of copper, HSE06's gap was always wider than the measured one, by 1.4 eV on average.", "Coordinates of k are in the reciprocal axes of the conventional cell.", "The remaining notes are on the crystal's structure and ground state.", "r²SCAN binds monovalent Cu in oxides too weakly against divalent Cu and the metal, by about 0.1 eV for each Cu atom in our test against measurement. So it makes Cu₂O unstable against CuO and Cu, though the real one is stable.", "Without a U, the gap in r²SCAN+rVV10 of a compound with moments on an open d shell can be several times too narrow.", "r²SCAN+rVV10 can choose the wrong magnetic order, or give one to a crystal that really has none."], "caution": "Some of these results are doubtful; see the notes after them.", "structure": {"cell": {"a": 7.198, "b": 8.552, "c": 9.65, "alpha": 96.21, "beta": 93.51, "gamma": 107.32}, "sites": [["N", "2i", 0.2642, 0.1012, 0.9519], ["N", "2i", 0.4583, 0.8852, 0.1338], ["H", "2i", 0.1249, 0.6736, 0.9495], ["H", "2i", 0.1306, 0.4305, 0.2927], ["H", "2i", 0.1614, 0.5897, 0.1044], ["H", "2i", 0.1734, 0.828, 0.3621], ["H", "2i", 0.2309, 0.5115, 0.9446], ["H", "2i", 0.2652, 0.0827, 0.5381], ["H", "2i", 0.2872, 0.9111, 0.7953], ["H", "2i", 0.3667, 0.3001, 0.7442], ["H", "2i", 0.3624, 0.586, 0.7204], ["H", "2i", 0.3683, 0.3296, 0.0915], ["H", "2i", 0.3567, 0.9212, 0.1881], ["Cu", "1a", 0, 0, 0], ["C", "2i", 0.1327, 0.1187, 0.2745], ["C", "2i", 0.1912, 0.2438, 0.4021], ["C", "2i", 0.1845, 0.403, 0.3913], ["C", "2i", 0.2243, 0.6232, 0.0076], ["C", "2i", 0.2579, 0.2063, 0.5296], ["C", "2i", 0.2478, 0.5262, 0.5054], ["C", "2i", 0.2477, 0.6975, 0.4932], ["C", "2i", 0.3165, 0.3287, 0.6447], ["C", "2i", 0.3136, 0.4883, 0.6326], ["C", "2i", 0.3531, 0.0257, 0.8629], ["C", "2i", 0.4035, 0.2449, 0.0143], ["C", "2i", 0.4216, 0.7452, 0.0384], ["O", "2i", 0.0543, 0.1613, 0.1686], ["O", "2i", 0.1643, 0.9819, 0.2721], ["O", "2i", 0.174, 0.7129, 0.3677], ["O", "2i", 0.3088, 0.812, 0.5877]], "relaxed_in": "r²SCAN+rVV10", "starting_structure": "a measured one from the Crystallography Open Database"}, "values": {"refractive_index_at_long_wavelengths": 1.7, "electronic_permittivity": 2.9, "refractive_index_at_589_nm": 1.73, "refractive_index_at_589_nm_by_polarisation": {"at 30° from a": 1.6, "at 43° from c": 1.73, "at 40° from b": 1.86}, "birefringence_at_long_wavelengths": 0.239, "birefringence_at_589_nm": 0.262, "abbe_number": 32, "onset_of_direct_absorption_at_1_per_μm_eV": 4.96, "onset_above_band_gap_eV": 1.03, "onset_of_direct_absorption_at_10_per_μm_eV": 5.57, "direct_absorption_at_589_nm_per_μm": 0, "efficiency_of_an_ideal_solar_cell_0.5_μm_thick_by_direct_absorption_percent": 0.0}, "ground_state": {"method": "r²SCAN+rVV10", "program": "dft", "energy_above_hull_meV_per_atom": 179, "magnetic_order": "ferromagnetic", "kind_of_order_is_decided_in_this_method": false}, "notes_on_the_results": {"notes": ["Every transition is moved up by 1.62 eV, which makes the least direct gap 3.93 eV, as in HSE06. That is also its band gap.", "The transition across r²SCAN+rVV10's least direct gap, at the zone-boundary point k = (0, 0, 0.5), is forbidden or nearly so: its Kane energy 2|p|²/m is under 0.01 eV. The first transition at that point whose mean Kane energy is 1 eV or more lies 1.77 eV higher.", "Direct absorption that is under 1 per μm, but can still matter in a thick piece, begins at the least direct gap of 3.93 eV.", "Some polarisation reaches 1 per μm at 4.55 eV, but from 5.15 to 5.40 eV none does, and only at 5.58 eV do they all. The first polarisation lies at 46° from c and the last at 34° from a, 89° apart. In between, the strongest absorption falls back to 0.51 per μm, at 5.24 eV.", "Up to 11 eV, the mean ε₂, smoothed by 0.1 eV, has peaks of 4.3 at 6.4 eV, 2.9 at 7.0 eV, 1.9 at 8.0 eV and 1.3 at 9.1 eV.", "A weaker band lies below the main absorption, and the onset at 1 per μm may be either's.", "The remaining notes are on the crystal's structure and ground state.", "The magnetic order is undecided, since the lowest states are too close to rank with confidence. The spins lie 7.2 Å or more apart and hardly couple, so they would be paramagnetic at all but the lowest temperatures."]}, "run_times": {"this_property": ["HSE06 single point with band energies (59 atoms, 18 k-points, bands at 6 k-points, spin-polarised): 61 s on 32 vCPUs (Intel Xeon).", "r²SCAN+rVV10 single point with independent-particle optics (59 atoms, 72 k-points, 242 bands, k·p interpolation between the k-points, spin-polarised): 3.2 min on 16 vCPUs (Intel Xeon).", "r²SCAN+rVV10 single point with independent-particle optics (59 atoms, 72 k-points, 1 k-point for the optics, 76 empty bands, spin-polarised): 82 s on 16 vCPUs (AMD EPYC).", "Together these used 1.8 vCPU-hours."]}}